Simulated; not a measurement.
{"material": "amorphous Ga₀.₇La₀.₃O₁.₅ on monolayer WS₂", "family": "amorphous insulators on monolayer channels", "design": {"channel": "WS2", "host": "Ga", "guest": "La", "share": 0.3, "nitrogen": 0}, "what": "one periodic stack of amorphous Ga₀.₇La₀.₃O₁.₅ and monolayer WS₂, with two interfaces", "formula": "Ga35La15W12H8O79S24", "method": "A stack is periodic, with one perfect trigonal prismatic sheet of 12 formula units between the two faces of a film of the insulator. The film was melted and quenched alone by the learned potential PET-MAD, with every mass set to 25 u, and four hydrogens on each face, which extra anions balance (two H₂O in an oxide). Restraints kept it within 21 Å, the anions apart, and each hydrogen on an anion near its face. That potential, with D3's dispersion, laid the sheet on the film and set the stack's height. Then r²SCAN+rVV10 relaxed its atoms for up to about eight steps at Γ, and r²SCAN at one other k-point lined up the sheet and the film's middle by the potentials at their atoms. The insulator's edges are medians over 6 cells of the glass alone, which PET-MAD quenched and r²SCAN relaxed. They are from PBE0 with 1/ε∞ of exact exchange, in one snapshot of PET-MAD's zero-point and 300 K vibrations. The sheet is cut from the 2H crystal, as r²SCAN+rVV10 relaxes that. Its edges are the free sheet's in HSE06, each moved as spin–orbit coupling moves r²SCAN's. The code is our DFT code, but for the crystal, the spin–orbit shifts and the glass's ε∞, which are VASP's.", "check_against_measurements": {"summary": "This method failed its check, against 20 barriers for holes by photoemission on MoS₂ and WS₂ of one or more layers. A change of insulator was 1.31 eV off (root mean square), where 0.5 was allowed and predicting no change gives 1.28. The values were 1.0 eV off, and the worst, one each of TiO₂ and ZnO, 2.5 eV. Three changes of channel on silica were 0.95 eV off, against 0.57. Six conduction edges by internal photoemission were from 0.4 eV too low to 1.4 eV too high. These figures are from before hydrogen was tethered to the anions in the melt. The channel's gap, which the barrier for electrons subtracts, is unchecked, as are the density, the permittivity and the bonds.", "properties": {}}, "caveats": ["The barriers rest on the dipoles of the film's faces, which the potential and the assumed amount of hydrogen set, and the standard errors leave that out. The potential feels no long-range field, and nothing keeps a film unpolarised. So a stack's barriers are for the film's middle, between faces whose own can differ by 2 eV. An insulator that is grown on a sheet may meet it quite differently, and its screening of the sheet's gap isn't included.", "A stack has a gap if r²SCAN gives it over 0.3 eV at its one k-point. The others are averaged in, and the mean is unsound if they are the majority.", "By our own rule, a cell is partly crystallised if its cations' strongest Bragg peak is over half a perfect crystal's. Glassy ones have 0.15 to 0.4 of it, and some lie between.", "The hybrid's gaps of these glasses can miss those of real films by about 2 eV either way. Silica's is 9.9 eV against a measured 8.9 (Afanas'ev and Stesmans, 2000).", "The quick quench leaves defects in some films, such as molecules of water, or silicon with under four anions."], "this_stack": {"electron_barrier_ev": 1.546, "hole_barrier_ev": 1.431, "r2scan_gap_at_one_k_point_ev": 2.134}, "mean_of_all_stacks": {"electron_barrier_ev": 1.283, "hole_barrier_ev": 1.693, "percent_with_a_gap": 100.0}, "partly_crystallised": false, "strongest_bragg_peak_of_the_cations": 0.188, "closest_pair_across_without_hydrogen": {"atoms": "S–O", "angstrom": 2.91}, "hydrogens_on_no_anion": 0, "quench_ps": 15.3, "structure_from_learned_potential": {"lattice_angstrom": [[10.97, 0.0, 0.0], [-5.485, 9.5, 0.0], [0.0, 0.0, 25.736]], "sites_fractional": [["W", 0.1498, 0.6694, 0.0607], ["S", 0.8188, 0.3353, 0.9997], ["S", 0.8169, 0.3381, 0.12], ["W", 0.3147, 0.0012, 0.0605], ["S", 0.9843, 0.6706, 0.9993], ["S", 0.9814, 0.668, 0.1208], ["W", 0.1499, 0.1689, 0.0615], ["S", 0.817, 0.8368, 0.9998], ["S", 0.8158, 0.8347, 0.1212], ["W", 0.3167, 0.5028, 0.0611], ["S", 0.9835, 0.1695, 0.0013], ["S", 0.9826, 0.1691, 0.1221], ["W", 0.4813, 0.8346, 0.0602], ["S", 0.1501, 0.5026, 0.0006], ["S", 0.1507, 0.504, 0.122], ["W", 0.4826, 0.3361, 0.0596], ["S", 0.1488, 0.003, 0.9998], ["S", 0.1485, 0.001, 0.1221], ["W", 0.6496, 0.67, 0.06], ["S", 0.315, 0.3356, 0.0002], ["S", 0.3185, 0.337, 0.1217], ["W", 0.8169, 0.0023, 0.061], ["S", 0.4819, 0.6682, 0.9997], ["S", 0.4842, 0.6702, 0.1212], ["W", 0.6495, 0.1695, 0.0598], ["S", 0.3152, 0.8351, 0.9997], ["S", 0.3164, 0.8361, 0.1215], ["W", 0.8172, 0.5031, 0.0592], ["S", 0.4811, 0.1678, 0.9995], ["S", 0.4814, 0.1702, 0.1198], ["W", 0.983, 0.8359, 0.0606], ["S", 0.6495, 0.5029, 0.9988], ["S", 0.6502, 0.5031, 0.1196], ["W", 0.9845, 0.3364, 0.0612], ["S", 0.6495, 0.0019, 0.9998], ["S", 0.6485, 0.0017, 0.1203], ["O", 0.3501, 0.6141, 0.5959], ["Ga", 0.2767, 0.526, 0.6632], ["La", 0.2595, 0.3168, 0.3603], ["Ga", 0.9053, 0.5245, 0.571], ["O", 0.9825, 0.5274, 0.323], ["O", 0.5259, 0.3614, 0.5521], ["O", 0.8316, 0.9024, 0.4603], ["Ga", 0.9279, 0.2214, 0.775], ["O", 0.2598, 0.7206, 0.274], ["O", 0.2792, 0.4715, 0.89], ["O", 0.3125, 0.7677, 0.4928], ["Ga", 0.1699, 0.2337, 0.717], ["Ga", 0.8068, 0.6571, 0.2449], ["O", 0.7619, 0.4009, 0.6149], ["Ga", 0.8925, 0.6809, 0.777], ["O", 0.4393, 0.925, 0.3602], ["O", 0.6513, 0.2712, 0.8949], ["Ga", 0.552, 0.4562, 0.4862], ["O", 0.9662, 0.351, 0.6072], ["O", 0.093, 0.8452, 0.3513], ["O", 0.185, 0.9298, 0.63], ["La", 0.1167, 0.9766, 0.4263], ["O", 0.0517, 0.6563, 0.7863], ["Ga", 0.661, 0.7462, 0.454], ["Ga", 0.1129, 0.9168, 0.6965], ["O", 0.446, 0.0069, 0.5689], ["O", 0.8348, 0.0315, 0.8004], ["La", 0.3105, 0.138, 0.5636], ["O", 0.8366, 0.3228, 0.4046], ["O", 0.7403, 0.0119, 0.3682], ["O", 0.1212, 0.2985, 0.7782], ["O", 0.9409, 0.6356, 0.4261], ["Ga", 0.5901, 0.5992, 0.699], ["Ga", 0.5397, 0.675, 0.5813], ["Ga", 0.6214, 0.5849, 0.3496], ["O", 0.2173, 0.5076, 0.4905], ["O", 0.2988, 0.1337, 0.3752], ["O", 0.329, 0.2528, 0.7525], ["O", 0.9989, 0.1738, 0.8841], ["O", 0.2007, 0.6315, 0.6846], ["La", 0.3375, 0.5324, 0.8075], ["Ga", 0.0813, 0.8097, 0.5764], ["La", 0.1159, 0.9722, 0.275], ["O", 0.5872, 0.5786, 0.6263], ["O", 0.6516, 0.1903, 0.2111], ["O", 0.742, 0.5179, 0.7974], ["La", 0.5098, 0.1681, 0.3997], ["O", 0.3444, 0.0558, 0.4719], ["O", 0.6439, 0.596, 0.4202], ["Ga", 0.7572, 0.373, 0.7723], ["O", 0.4513, 0.212, 0.6464], ["La", 0.7055, 0.1881, 0.5558], ["O", 0.4122, 0.5641, 0.7143], ["O", 0.5131, 0.7683, 0.4317], ["La", 0.0923, 0.0707, 0.8264], ["O", 0.3081, 0.2487, 0.8682], ["Ga", 0.6831, 0.1212, 0.2703], ["O", 0.7316, 0.7586, 0.7287], ["O", 0.6384, 0.3676, 0.4548], ["O", 0.8426, 0.296, 0.8132], ["Ga", 0.8818, 0.0579, 0.3199], ["O", 0.3282, 0.7428, 0.8039], ["O", 0.8741, 0.4172, 0.513], ["La", 0.438, 0.9637, 0.6627], ["O", 0.61, 0.0635, 0.4728], ["O", 0.0973, 0.9389, 0.5275], ["Ga", 0.3185, 0.6499, 0.4399], ["O", 0.1037, 0.651, 0.5756], ["O", 0.7467, 0.4678, 0.2314], ["La", 0.8622, 0.8999, 0.552], ["O", 0.2671, 0.9259, 0.7313], ["O", 0.4978, 0.4068, 0.3295], ["Ga", 0.0448, 0.6074, 0.7147], ["O", 0.2483, 0.5621, 0.3796], ["Ga", 0.8317, 0.4585, 0.4488], ["O", 0.6536, 0.2411, 0.3153], ["Ga", 0.6526, 0.8066, 0.263], ["O", 0.5747, 0.7516, 0.8204], ["Ga", 0.2156, 0.3368, 0.4886], ["O", 0.6165, 0.4474, 0.6973], ["Ga", 0.4289, 0.9606, 0.4987], ["O", 0.6515, 0.8575, 0.5999], ["O", 0.5594, 0.9172, 0.7262], ["O", 0.1565, 0.4078, 0.2909], ["O", 0.8895, 0.6873, 0.5751], ["O", 0.0454, 0.0912, 0.3462], ["O", 0.9062, 0.8243, 0.8171], ["O", 0.0595, 0.0377, 0.7241], ["O", 0.5573, 0.0157, 0.8422], ["O", 0.6838, 0.1272, 0.6448], ["O", 0.9697, 0.7297, 0.7057], ["O", 0.7957, 0.6416, 0.3203], ["O", 0.5975, 0.6436, 0.5168], ["O", 0.1903, 0.2703, 0.5543], ["Ga", 0.5164, 0.8764, 0.7947], ["La", 0.4532, 0.1634, 0.8392], ["Ga", 0.9528, 0.6656, 0.3563], ["O", 0.3677, 0.0429, 0.2661], ["Ga", 0.2203, 0.8246, 0.795], ["Ga", 0.1742, 0.5748, 0.3163], ["La", 0.5031, 0.2897, 0.2527], ["O", 0.5774, 0.7249, 0.3289], ["O", 0.5791, 0.2204, 0.7577], ["O", 0.6426, 0.6574, 0.2299], ["Ga", 0.8448, 0.3441, 0.3344], ["O", 0.3795, 0.3836, 0.4555], ["Ga", 0.5615, 0.8601, 0.3675], ["O", 0.2312, 0.9611, 0.8378], ["Ga", 0.0348, 0.2303, 0.595], ["Ga", 0.596, 0.4091, 0.6206], ["O", 0.8821, 0.4334, 0.7153], ["Ga", 0.2371, 0.6263, 0.5448], ["Ga", 0.3846, 0.897, 0.2903], ["O", 0.5719, 0.928, 0.2666], ["O", 0.8398, 0.9418, 0.2651], ["O", 0.9681, 0.0512, 0.6211], ["La", 0.8599, 0.1358, 0.4457], ["Ga", 0.842, 0.3016, 0.6628], ["O", 0.2613, 0.2336, 0.2586], ["Ga", 0.476, 0.2707, 0.7152], ["O", 0.1891, 0.332, 0.6573], ["O", 0.9087, 0.2047, 0.7056], ["O", 0.8817, 0.1316, 0.5358], ["La", 0.7641, 0.1366, 0.8842], ["Ga", 0.752, 0.8335, 0.7961], ["O", 0.1001, 0.2054, 0.4418], ["O", 0.9825, 0.782, 0.2292], ["O", 0.8734, 0.2168, 0.2924], ["La", 0.7774, 0.9718, 0.6809], ["H", 0.2305, 0.2978, 0.2472], ["H", 0.0631, 0.3454, 0.2772], ["H", 0.6168, 0.1182, 0.1847], ["H", 0.8067, 0.4478, 0.2102], ["H", 0.6904, 0.3659, 0.9078], ["H", 0.0744, 0.2538, 0.9019], ["H", 0.2775, 0.514, 0.9225], ["H", 0.3029, 0.3214, 0.8886]]}, "structure_after_r2scan": {"lattice_angstrom": [[10.97, 0.0, 0.0], [-5.485, 9.5, 0.0], [0.0, 0.0, 25.736]], "sites_fractional": [["W", 0.0999, 0.6879, 0.0563], ["S", 0.7697, 0.3556, 0.9953], ["S", 0.7672, 0.356, 0.1161], ["W", 0.2671, 0.0204, 0.0563], ["S", 0.9345, 0.6886, 0.9946], ["S", 0.9326, 0.6869, 0.117], ["W", 0.1007, 0.187, 0.0565], ["S", 0.7678, 0.8545, 0.9947], ["S", 0.7666, 0.8533, 0.1171], ["W", 0.2675, 0.5206, 0.0561], ["S", 0.934, 0.1889, 0.9963], ["S", 0.9334, 0.1869, 0.1178], ["W", 0.4317, 0.8517, 0.0551], ["S", 0.1003, 0.5213, 0.9957], ["S", 0.1014, 0.5219, 0.1176], ["W", 0.4339, 0.3541, 0.0558], ["S", 0.1008, 0.021, 0.9952], ["S", 0.1004, 0.0199, 0.1176], ["W", 0.6001, 0.6874, 0.0556], ["S", 0.2665, 0.353, 0.9953], ["S", 0.2678, 0.3543, 0.1173], ["W", 0.7677, 0.0203, 0.0561], ["S", 0.4327, 0.6856, 0.9943], ["S", 0.4342, 0.6876, 0.1169], ["W", 0.6012, 0.1883, 0.0554], ["S", 0.2653, 0.8537, 0.9947], ["S", 0.2673, 0.8535, 0.1172], ["W", 0.7675, 0.522, 0.0553], ["S", 0.4333, 0.1869, 0.9948], ["S", 0.4351, 0.1881, 0.117], ["W", 0.9338, 0.854, 0.0562], ["S", 0.5997, 0.5205, 0.9943], ["S", 0.6007, 0.5213, 0.1166], ["W", 0.9344, 0.3551, 0.0569], ["S", 0.6007, 0.0205, 0.9946], ["S", 0.5981, 0.0175, 0.1151], ["O", 0.3656, 0.6095, 0.599], ["Ga", 0.2925, 0.5192, 0.6666], ["La", 0.2726, 0.3147, 0.3636], ["Ga", 0.9209, 0.5221, 0.5734], ["O", 0.9964, 0.5264, 0.3236], ["O", 0.5464, 0.3553, 0.5529], ["O", 0.8478, 0.8981, 0.4617], ["Ga", 0.9437, 0.2143, 0.7751], ["O", 0.2776, 0.7192, 0.2767], ["O", 0.2113, 0.4494, 0.8844], ["O", 0.3284, 0.7629, 0.4961], ["Ga", 0.1883, 0.2252, 0.7182], ["Ga", 0.8188, 0.664, 0.2442], ["O", 0.7792, 0.3963, 0.6171], ["Ga", 0.9029, 0.6724, 0.778], ["O", 0.4541, 0.9242, 0.3623], ["O", 0.6572, 0.2609, 0.8885], ["Ga", 0.5702, 0.4523, 0.4877], ["O", 0.9838, 0.3453, 0.6085], ["O", 0.1058, 0.8426, 0.3525], ["O", 0.2055, 0.9259, 0.6338], ["La", 0.1316, 0.9716, 0.4289], ["O", 0.0606, 0.6462, 0.7893], ["Ga", 0.6758, 0.7425, 0.4559], ["Ga", 0.1331, 0.9098, 0.7004], ["O", 0.4638, 0.0025, 0.571], ["O", 0.8449, 0.021, 0.7992], ["La", 0.328, 0.1334, 0.5656], ["O", 0.8594, 0.3222, 0.4066], ["O", 0.7537, 0.0116, 0.3702], ["O", 0.1356, 0.2853, 0.7792], ["O", 0.9543, 0.6342, 0.4267], ["Ga", 0.6007, 0.5897, 0.7017], ["Ga", 0.5543, 0.6679, 0.5834], ["Ga", 0.6358, 0.5871, 0.3507], ["O", 0.2346, 0.5031, 0.4936], ["O", 0.3132, 0.131, 0.377], ["O", 0.3473, 0.2424, 0.7545], ["O", 0.0088, 0.1674, 0.8836], ["O", 0.2162, 0.626, 0.6857], ["La", 0.3504, 0.5027, 0.8139], ["Ga", 0.0976, 0.806, 0.5807], ["La", 0.13, 0.9737, 0.2779], ["O", 0.59, 0.5643, 0.6291], ["O", 0.6639, 0.1949, 0.2117], ["O", 0.7563, 0.5071, 0.8002], ["La", 0.5242, 0.1641, 0.4025], ["O", 0.3592, 0.0492, 0.4741], ["O", 0.6596, 0.5948, 0.4209], ["Ga", 0.7726, 0.3654, 0.7723], ["O", 0.4684, 0.2087, 0.6471], ["La", 0.7219, 0.1857, 0.5576], ["O", 0.4219, 0.5491, 0.7196], ["O", 0.5273, 0.7648, 0.4343], ["La", 0.0978, 0.0589, 0.8275], ["O", 0.3342, 0.275, 0.8617], ["Ga", 0.6968, 0.1249, 0.2709], ["O", 0.7464, 0.7476, 0.7307], ["O", 0.6572, 0.3665, 0.4549], ["O", 0.8579, 0.2881, 0.8134], ["Ga", 0.8941, 0.0581, 0.3214], ["O", 0.3337, 0.7206, 0.807], ["O", 0.8909, 0.4166, 0.515], ["La", 0.4567, 0.9604, 0.6652], ["O", 0.626, 0.0609, 0.4745], ["O", 0.1135, 0.9333, 0.5309], ["Ga", 0.3327, 0.6458, 0.4429], ["O", 0.1189, 0.647, 0.5781], ["O", 0.7489, 0.4759, 0.2247], ["La", 0.8784, 0.8945, 0.5533], ["O", 0.2854, 0.9178, 0.7369], ["O", 0.5088, 0.4096, 0.331], ["Ga", 0.0625, 0.6017, 0.7177], ["O", 0.2613, 0.5585, 0.3825], ["Ga", 0.8509, 0.4569, 0.4504], ["O", 0.6698, 0.2444, 0.3173], ["Ga", 0.6643, 0.8107, 0.2642], ["O", 0.5867, 0.7382, 0.8236], ["Ga", 0.233, 0.3326, 0.4912], ["O", 0.6365, 0.4437, 0.6998], ["Ga", 0.4459, 0.9556, 0.5011], ["O", 0.6697, 0.849, 0.6028], ["O", 0.5694, 0.8968, 0.7264], ["O", 0.1701, 0.4055, 0.2935], ["O", 0.9049, 0.6847, 0.5791], ["O", 0.0582, 0.0916, 0.3475], ["O", 0.9173, 0.8152, 0.8194], ["O", 0.0776, 0.0301, 0.7272], ["O", 0.56, 0.9988, 0.8394], ["O", 0.7008, 0.1218, 0.6468], ["O", 0.9872, 0.7239, 0.7079], ["O", 0.8079, 0.6402, 0.3197], ["O", 0.6147, 0.6393, 0.5188], ["O", 0.2065, 0.2631, 0.5563], ["Ga", 0.519, 0.8519, 0.7945], ["La", 0.4582, 0.1477, 0.8329], ["Ga", 0.9642, 0.6632, 0.3567], ["O", 0.3821, 0.0429, 0.2679], ["Ga", 0.2312, 0.8093, 0.8001], ["Ga", 0.189, 0.5735, 0.3191], ["La", 0.5155, 0.2915, 0.2568], ["O", 0.5914, 0.7268, 0.3301], ["O", 0.5972, 0.2104, 0.7556], ["O", 0.6555, 0.6659, 0.2286], ["Ga", 0.8613, 0.3428, 0.3367], ["O", 0.3967, 0.3798, 0.4576], ["Ga", 0.5754, 0.8587, 0.3706], ["O", 0.2378, 0.9491, 0.8415], ["Ga", 0.0516, 0.2239, 0.5973], ["Ga", 0.6133, 0.4045, 0.622], ["O", 0.9003, 0.4274, 0.7167], ["Ga", 0.2519, 0.6207, 0.548], ["Ga", 0.3993, 0.8972, 0.2924], ["O", 0.5851, 0.9321, 0.2661], ["O", 0.8524, 0.9429, 0.2665], ["O", 0.9854, 0.0444, 0.6229], ["La", 0.877, 0.1318, 0.4477], ["Ga", 0.8602, 0.2963, 0.6641], ["O", 0.2745, 0.2334, 0.2577], ["Ga", 0.4948, 0.2671, 0.7154], ["O", 0.2068, 0.3252, 0.6592], ["O", 0.927, 0.1981, 0.7059], ["O", 0.8955, 0.1257, 0.5376], ["La", 0.7687, 0.1217, 0.8799], ["Ga", 0.7622, 0.8225, 0.7977], ["O", 0.1172, 0.2014, 0.444], ["O", 0.9964, 0.787, 0.2291], ["O", 0.8863, 0.2167, 0.2929], ["La", 0.7937, 0.9634, 0.6828], ["H", 0.2434, 0.3006, 0.2511], ["H", 0.0769, 0.3428, 0.2795], ["H", 0.6128, 0.1164, 0.1884], ["H", 0.8175, 0.4498, 0.2152], ["H", 0.7096, 0.3626, 0.8866], ["H", 0.0823, 0.2673, 0.8895], ["H", 0.1862, 0.5102, 0.9029], ["H", 0.3194, 0.2992, 0.8965]]}, "definitions": "The barrier for holes is the channel's valence edge less the insulator's, and that for electrons is the insulator's conduction edge less the channel's. By our own rule, the glass's valence edge passes over one filled level for every 20 anions, which in oxides usually puts it 0.2 to 0.7 eV under the highest, and with nitrogen can put it further. Its conduction edge passes over up to as many empty levels that are spread over fewer than ten atoms.", "run_times": ["r²SCAN and HSE06 on the channel in our DFT code, 2 runs (3 to 12 atoms): 22 to 28 s each on 16 vCPUs (AMD EPYC, Intel Xeon).", "melt, quench and vibrations of the glass with PET-MAD, 6 runs (110 atoms): 2,266 to 2,457 s each on 4 vCPUs (AMD EPYC).", "r²SCAN relaxation of the glass in our DFT code, 6 runs (110 atoms): 172 to 294 s each on 16 vCPUs (AMD EPYC, Intel Xeon).", "levels of the glass in our DFT code, once with HSE06 and twice with dielectric-dependent PBE0, 6 runs (110 atoms): 344 to 837 s each on 16 vCPUs (AMD EPYC, Intel Xeon).", "melt and quench of the film with PET-MAD, 16 runs (137 atoms): 1,818 to 2,913 s each on 4 vCPUs (AMD EPYC).", "relaxation of the sheet on the film with PET-MAD and D3, 16 runs (173 atoms): 175 to 677 s each on 4 vCPUs (AMD EPYC, Intel Xeon).", "r²SCAN+rVV10 relaxation of the stack in our DFT code, 16 runs (173 atoms): 71 to 348 s each on 16 vCPUs (AMD EPYC, Intel Xeon)."]}